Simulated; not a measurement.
{"formula": "Lu3AlO6", "space_group": "Cmc2_1", "property": "lattice thermal conductivity", "of": {"temperature_K": 600}, "method": {"name": "the phonons' Boltzmann equation with three-phonon, four-phonon and isotope scattering, and wave-like tunnelling between branches, on forces from r²SCAN", "program": "The DFT code, phono3py 4.13 and FourPhonon 1.3, with our own scripts for the force constants", "known_error": "In our test of r²SCAN near 300 K on 7 crystals with such strongly damped phonons, it was typically a factor of 1.4 from the measured value, and mostly too low."}, "notes": ["The crystal is taken as perfectly ordered, and any mixing of its elements on one kind of site, as in a solid solution, would usually lower the conductivity, and greatly if their masses differ widely.", "The conductivity is a mean over directions, for the perfect lattice as it is at 0 K, whether or not that survives to this temperature.", "The force constants were fitted to the forces in 70 randomly displaced supercells, with Born charges found by perturbation theory with r²SCAN.", "The strongest bonds set the cubic forces' share, which says little of a loosely held atom.", "The carriers' medians are weighted by the heat that each mode carries, and that of the free path needn't be the product of the other two. These medians follow whichever modes still carry the heat, so more scattering can raise them.", "Branches are counted from the lowest at each wavevector.", "The phonons' mesh has 270 wavevectors, and a listed mode's share of the heat is that of all its equivalent wavevectors together. The modes nearest Γ also stand for the longer waves that the mesh misses, so their shares, and those of the lowest frequencies, depend on the mesh.", "Tunnelling between branches is in the conductivity, and is left out of the shares of the heat and of the medians.", "The grains' walls are taken to scatter every phonon. The values by axis within one grain have the bulk crystal's tunnelling.", "An element's sites are numbered in the order in which the structure lists them.", "Wavevectors q are in the reciprocal axes of the conventional cell. After ≡ comes the shortest equivalent one.", "The remaining notes are on the crystal's structure and ground state.", "The gap in r²SCAN is typically 20 to 30% too narrow, by our tests."], "caution": "Some of these results are doubtful; see the notes after them.", "structure": {"cell": {"a": 8.642, "b": 10.806, "c": 5.269}, "sites": [["Lu", "4a", 0, 0.1023, 0], ["Lu", "8b", 0.192, 0.3947, 0.0486], ["Al", "4a", 0, 0.3049, 0.5818], ["O", "4a", 0, 0.2852, 0.2499], ["O", "4a", 0, 0.4572, 0.7091], ["O", "8b", 0.1553, 0.2367, 0.7508], ["O", "8b", 0.1609, 0.0178, 0.2749]], "relaxed_in": "r²SCAN", "starting_structure": "a calculated one from the Materials Project"}, "values": {"conductivity_W_per_m_K": 2.8, "conductivity_by_axis_W_per_m_K": {"a": 2.7, "b": 2.3, "c": 3.4}, "isotopically_pure_conductivity_W_per_m_K": 2.8, "conductivity_in_100_nm_grains_W_per_m_K": 2.3, "conductivity_by_axis_within_one_100_nm_grain_W_per_m_K": {"a": 2.1, "b": 1.9, "c": 2.8}, "frequency_below_which_heat_is_carried_in_100_nm_grains_cm-1": {"50%": 64, "90%": 359}, "percent_of_heat_by_the_lowest_three_branches_in_100_nm_grains": 65, "lattice_thermal_diffusivity_mm2_per_s": 0.9, "isochoric_heat_capacity_MJ_per_m3_K": 3.11, "heat_carriers": {"median_free_path_nm": 20, "median_speed_km_per_s": 2.7, "median_lifetime_ps": 6.7, "percent_of_heat_capacity_that_carries_half_the_heat": 0.51}, "frequency_below_which_heat_is_carried_cm-1": {"50%": 56, "90%": 259}, "percent_of_heat_by_frequency_cm-1": {"0 to 50": 42, "50 to 100": 36, "100 to 150": 7, "150 to 200": 3, "200 to 250": 2, "250 to 300": 1, "300 to 350": 1, "350 to 400": 2, "400 to 450": 2, "over 450": 4}, "percent_of_heat_by_branch": {"1": 18, "2": 29, "3": 26, "4": 4, "5": 1, "6": 1, "7 to 60": 21}, "modes_that_carry_the_most_heat": [{"branch": 3, "at": "q = (0, 0, 1/9)", "equivalent_wavevectors": 2, "frequency_cm-1": 43, "speed_km_per_s": 6.0, "lifetime_ps": 19, "percent_of_heat": 5.6}, {"branch": 3, "at": "q = (1/5, 0, 0)", "equivalent_wavevectors": 2, "frequency_cm-1": 45, "speed_km_per_s": 5.6, "lifetime_ps": 16, "percent_of_heat": 4.8}, {"branch": 3, "at": "q = (1/5, 0, 1/9)", "equivalent_wavevectors": 4, "frequency_cm-1": 57, "speed_km_per_s": 5.0, "lifetime_ps": 8.9, "percent_of_heat": 3.5}, {"branch": 2, "at": "q = (1/5, 0, 1/9)", "equivalent_wavevectors": 4, "frequency_cm-1": 36, "speed_km_per_s": 3.3, "lifetime_ps": 17, "percent_of_heat": 3.0}, {"branch": 3, "at": "q = (0, 1/3, 1/9)", "equivalent_wavevectors": 4, "frequency_cm-1": 67, "speed_km_per_s": 4.9, "lifetime_ps": 6.2, "percent_of_heat": 3.0}, {"branch": 3, "at": "q = (0, 1/3, 0)", "equivalent_wavevectors": 2, "frequency_cm-1": 57, "speed_km_per_s": 5.2, "lifetime_ps": 8.0, "percent_of_heat": 2.9}, {"branch": 2, "at": "q = (1/5, 1/3, 0)", "equivalent_wavevectors": 4, "frequency_cm-1": 41, "speed_km_per_s": 3.1, "lifetime_ps": 15, "percent_of_heat": 2.9}, {"branch": 2, "at": "q = (1/5, 1/3, 1/9)", "equivalent_wavevectors": 8, "frequency_cm-1": 45, "speed_km_per_s": 2.8, "lifetime_ps": 11, "percent_of_heat": 2.8}], "heat_capacity_weighted_anharmonic_linewidth_percent_of_frequency": 4.0, "cubic_forces_at_classical_thermal_displacements_percent_of_harmonic": 21, "four_phonon_percent_of_heat_carrying_phonons_scattering": 12, "tunnelling_percent_of_conductivity": 20}, "ground_state": {"method": "r²SCAN", "program": "dft", "energy_above_hull_meV_per_atom": 30, "magnetic_order": "none"}, "notes_on_the_results": {"notes": ["The conductivity would be 11% higher without four-phonon scattering, and unchanged in the relaxation-time approximation.", "Our own correction for the longest sound waves, which phono3py's mesh samples poorly, gives 14% of the conductivity.", "Tunnelling isn't calculated again for the mean values without four-phonon scattering, with one isotope of each element and in grains, but is held at 0.57 W/(m K).", "By the fitted force constants, the lowest optical mode at Γ is 76 cm⁻¹, with 91% of its kinetic energy on Lu (69% on Lu2 and 22% on Lu1); and the lowest mode of the waves that double the cell, at the zone-boundary point q = (1, 0, 0) ≡ (0, 1, 0), is 62 cm⁻¹, with 88% of its kinetic energy on Lu (85% on Lu2).", "At 600 K its phonons are strongly damped. Heat then also shifts their frequencies, which is left out, and can change the value by a third or more.", "A separate calculation of its harmonic spectrum, by frozen waves, found no imaginary mode at its own wavevectors."]}, "run_times": {"this_property": ["Drawing of randomly displaced supercells: 2 s on 4 vCPUs (AMD EPYC).", "r²SCAN single point, 68 runs: from 10 s (80 atoms, 4 k-points) to 53 s (100 atoms, 2×2×2 k-mesh) on 16 vCPUs (AMD EPYC), summing to 24 min.", "r²SCAN single point, 6 runs (60 atoms, 4 k-points): 22 to 31 s each on 4 vCPUs (AMD EPYC), summing to 2.7 min.", "r²SCAN DFPT permittivity and Born charges with their ground state (20 atoms, 48 k-points, further k-points of its own for the field's response): 24 s on 16 vCPUs (AMD EPYC).", "phono3py and FourPhonon, phonon Boltzmann transport with three-phonon scattering and randomly sampled four-phonon processes, after a fit of force constants to given forces (20 atoms, 270 three-phonon q-points): 7.3 min on 16 vCPUs (AMD EPYC).", "Together these used 8.6 vCPU-hours."]}}